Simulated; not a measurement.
{"formula": "NaGe2N3", "space_group": "Cmc2_1", "property": "band gap", "method": {"name": "HSE06, without phonons or spin–orbit coupling, but for the values that name the coupling", "program": "dft"}, "notes": ["HSE06's band edges were sought on its k-mesh, at points where the ground state's bands lie at or near their edges, and where its own levels pointed to a narrower gap. So a place that symmetry doesn't fix is usually taken from those bands, and is only rough.", "Coordinates of k are in the reciprocal axes of the conventional cell."], "structure": {"cell": {"a": 9.873, "b": 5.778, "c": 5.124}, "sites": [["Na", "4a", 0, 0.1623, 0], ["Ge", "8b", 0.1681, 0.3434, 0.4676], ["N", "4a", 0, 0.243, 0.5371], ["N", "8b", 0.2091, 0.3679, 0.1125]], "relaxed_in": "r²SCAN", "starting_structure": "a calculated one from the Materials Project"}, "values": {"band_gap_eV": 4.01, "gap_type": "indirect", "valence_top_at": "near k = (0.33, 0, 0.44)", "conduction_bottom_at": "Γ", "least_direct_gap_eV": 4.13, "least_direct_gap_at": "Γ", "band_gap_with_spin_orbit_eV": 4.0}, "ground_state": {"method": "r²SCAN", "program": "dft", "energy_above_hull_meV_per_atom": 0, "band_gap_eV": 3.08, "magnetic_order": "none"}, "notes_on_the_results": {"notes": ["The gap with spin–orbit coupling is HSE06's, less the 0.01 eV that the coupling takes from the gap in r²SCAN on this structure."], "on_the_method": {"known_error": "In our tests on crystals other than halides to which it gave 4 to 6 eV, HSE06 missed 14 measured band gaps by 0.4 eV on average, nearly always too narrow, and 28 edges of absorption by as much, either way."}}, "run_times": {"this_property": ["HSE06 single point with band energies (12 atoms, 36 k-points, bands at 5 k-points): 22 s on 16 vCPUs (Intel Xeon).", "r²SCAN+SOC single point with band energies (12 atoms, 72 k-points, with a search for the band edges over many further k-points): 23 s on 16 vCPUs (AMD EPYC).", "Together these used 12 vCPU-minutes.", "Of these, the runs added for a study of the band edges with spin–orbit coupling (methods run: r²SCAN+SOC) used 6.1 vCPU-minutes.", "A calculation may also rest on runs that weren't added for it."]}}